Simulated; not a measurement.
{"formula": "LaCr2Si2C", "space_group": "P4/mmm", "property": "magnetocrystalline anisotropy and orbital moments", "method": {"name": "r²SCAN with spin–orbit coupling, in the projected form, by second variation, summed by tetrahedra, without the spins' canting", "program": "dft", "known_error": "On 20 ferromagnetic metals in our tests, given their measured structures and orders, it had the measured easy direction for 16 and the anisotropy constant within a factor of two for 10, but another order can reverse its sign. r²SCAN has no unique form for spins that can tilt. On 60 random magnets with small cells, in the DFT code but with smearing, older PAW data and coarser k-meshes, the spin–orbit part in its multicollinear form, which we trust less, differed from the projected form's by a median of 21%, and had the other sign for 6."}, "notes": ["The anisotropy is for 0 K, and includes the dipolar energy. We haven't tested the orbital moments against measurements.", "The remaining notes are on the crystal's structure and ground state.", "r²SCAN puts the magnetic metals Cr, Fe and Co too low in energy beside many of their compounds, so one that has been made can seem unstable, most of all where that element is among its competing phases.", "r²SCAN can give a metal moments that are too large, or that the real one lacks, and can choose the wrong order."], "structure": {"cell": {"a": 4.017, "c": 5.572}, "sites": [["La", "1a", 0, 0, 0], ["Cr", "2e", 0, 0.5, 0.5], ["Si", "2h", 0.5, 0.5, 0.2287], ["C", "1b", 0, 0, 0.5]], "relaxed_in": "r²SCAN", "starting_structure": "a calculated one from the Materials Project"}, "values": {"anisotropy_constant_MJ_per_m3": 1.4, "anisotropy_energy_meV_per_magnetic_atom": 0.39, "easy_axis": "c", "direction_is_clear_of_the_k_point_error": true, "orbital_moments_μB": {"spins along c": {"Cr": 0.025}, "spins along a": {"Cr": -0.002}}}, "ground_state": {"method": "r²SCAN", "program": "dft", "energy_above_hull_meV_per_atom": 26, "magnetic_order": "antiferromagnetic"}, "notes_on_the_results": {"notes": ["In the calculated order, spins are parallel out to 4.02 Å, and opposed in all of the Cr–Cr pairs at 5.57 Å and in none at 5.68 Å. The real crystal's pattern can be another.", "Spin–orbit coupling is added to the collinear state by second variation. In r²SCAN the spin moments within atomic spheres are Cr ±1.54, Si ±0.08, C ±0.28 μB.", "The easy axis is c. Spins at right angles to it, along a, cost 0.394 meV per magnetic atom more, so K = 1.40 MJ/m³, to within about 0.07 from the k-points and how they are summed.", "In meV per magnetic atom, the energy along a less that along c is made of +0.393 from spin–orbit coupling in second variation with smearing, +0.039 from removing the smearing and −0.037 from the dipolar fields between the atoms (without a sample's shape). Half the change in each element's spin–orbit energy is La +0.128, Cr +0.254, Si −0.001, C +0.000. That splits what two elements cause together equally between them, and would add up to the first part if second order were exact.", "Orbital moments are means over a site's atoms, projected on orthogonalised (Löwdin) atomic orbitals, in second variation, and positive where parallel to the atom's spin.", "The dipolar part is summed over the spin density of the run without spin–orbit coupling. It leaves out each atom's field on itself, taking an atom to be all the points that lie nearest to it. With touching spheres as the atoms, it would be −0.03 meV per magnetic atom, in place of −0.04.", "In its projected form, r²SCAN sees the spin density only along the direction that is being tested, so a tilt of the spins away from that direction has no exchange field. Symmetry lets the spins cant when they lie along some of these directions. The projected form leaves out the energy of that canting, which can exceed the whole anisotropy, and reverse its sign.", "The finest k-mesh has 5,400 points. The directions' energies are summed on it by tetrahedra, which have no smearing but converge more slowly with the k-mesh. The density, the spin and orbital moments and the elements' shares have a Gaussian smearing of 0.1 eV. The PAW data and the cutoff, of 528 eV, are the defaults of the DFT code."]}, "run_times": {"this_property": ["r²SCAN single point (12 atoms, 200 k-points, spin-polarised): 19 s on 4 vCPUs (Intel Xeon).", "NumPy and SciPy, dipolar sum over the spin density: 6 s on 4 vCPUs (Intel Xeon).", "r²SCAN single point with force-theorem magnetic anisotropy, continued from the converged state, 2 runs (12 atoms, 200 k-points, spin-polarised): 3.3 min (1,600-point k-mesh for the non-self-consistent bands) and 7.0 min (5,400-point k-mesh for the non-self-consistent bands) on 4 vCPUs (Intel Xeon).", "Together these used 43 vCPU-minutes."]}}